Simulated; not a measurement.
{"formula": "SrScH5", "space_group": "C2/c", "property": "effective masses", "method": {"name": "r²SCAN without spin–orbit coupling or phonons, as the bare bands' conductivity masses, averaged over each edge's carriers at 300 K", "program": "The DFT code and BoltzTraP2 26.3.1", "known_error": "In our tests against HSE06 with spin–orbit coupling, r²SCAN's mean masses were 8% off for the electrons of 12 semiconductors and 13% off for the holes of nine, which were mostly too light."}, "notes": ["A carrier's mass is the harmonic mean over directions.", "The distance to the next band is the least at one k-point, among the states within 0.1 eV of the edge.", "Coordinates of k are in the reciprocal axes of the conventional cell.", "The remaining notes are on the crystal's structure and ground state.", "The gap in r²SCAN is typically 20 to 30% too narrow, by our tests."], "values": {"electron_mass_mₑ": 1.9, "electron_masses_by_direction_mₑ": {"at 9° from [10−1]": 1.2, "at 6° from [101]": 2.5, "along b": 3.1}, "electron_density_of_states_mass_mₑ": 3.1, "effective_density_of_conduction_states_at_300_K_per_cm3": 1.4e+20, "conduction_bottom_at": "near k = (0.51, 0, 0.1)", "distance_to_the_next_conduction_band_eV": 1.17, "hole_mass_mₑ": 0.97, "hole_masses_by_direction_mₑ": {"at 8° from a": 0.76, "along b": 1.0, "at 8° from the normal to the ab plane": 1.2}, "hole_density_of_states_mass_mₑ": 0.96, "effective_density_of_valence_states_at_300_K_per_cm3": 2.3e+19, "valence_top_at": "Γ", "distance_to_the_next_valence_band_eV": 1.06}, "structure": {"cell": {"a": 4.099, "b": 14.54, "c": 5.276, "beta": 91.96}, "sites": [["Sr", "4e", 0, 0.1693, 0.25], ["Sc", "4e", 0, 0.4271, 0.25], ["H", "4e", 0, 0.8792, 0.25], ["H", "8f", 0.0049, 0.3189, 0.0145], ["H", "8f", 0.2199, 0.4681, 0.5811]], "relaxed_in": "r²SCAN", "starting_structure": "a calculated one from the Alexandria database"}, "ground_state": {"method": "r²SCAN", "program": "dft", "energy_above_hull_meV_per_atom": 26, "magnetic_order": "none"}, "run_times": {"this_property": ["r²SCAN single point with band energies, 5 runs (14 atoms, 72 k-points): from 5 s (bands at 103 k-points) to 19 s (bands at 295 k-points) on 16 vCPUs, summing to 49 s.", "r²SCAN single point with band energies (14 atoms, 72 k-points, bands at 1 k-point): 8 s on 4 vCPUs (Intel Xeon).", "BoltzTraP2, band interpolation and Boltzmann transport (14 atoms, 2 bands, 618 irreducible k-points): 10 s on 4 vCPUs (Intel Xeon).", "Together these used 14 vCPU-minutes."]}}